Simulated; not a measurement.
{"formula": "InSbO3", "space_group": "R-3", "property": "effective masses", "method": {"name": "r²SCAN+rVV10 without spin–orbit coupling or phonons, as the bare bands' conductivity masses, averaged over each edge's carriers at 300 K", "program": "The DFT code and BoltzTraP2 26.3.1", "known_error": "In our tests against HSE06 with spin–orbit coupling, r²SCAN's mean masses were 8% off for the electrons of 12 semiconductors and 13% off for the holes of nine, which were mostly too light."}, "notes": ["A carrier's mass is the harmonic mean over directions.", "The distance to the next band is the least at one k-point, among the states within 0.1 eV of the edge.", "Coordinates of k are in the reciprocal axes of the conventional cell.", "The remaining notes are on the crystal's structure and ground state.", "The gap in r²SCAN+rVV10 is typically 20 to 30% too narrow, by our tests."], "caution": "Some of these results are doubtful; see the notes after them.", "structure": {"cell": {"a": 5.366, "c": 20.01}, "sites": [["In", "6c", 0, 0, 0.1667], ["Sb", "6c", 0, 0, 0.3951], ["O", "18f", -0.0005, 0.3254, 0.4412]], "relaxed_in": "r²SCAN+rVV10", "starting_structure": "a calculated one from the Open Quantum Materials Database"}, "values": {"electron_mass_mₑ": 1.4, "electron_masses_by_direction_mₑ": {"in the ab plane": 1.1, "along c": 2.3}, "electron_density_of_states_mass_mₑ": 5.3, "effective_density_of_conduction_states_at_300_K_per_cm3": 3.1e+20, "conduction_bottom_at": "near k = (0.57, −0.24, 0.53)", "distance_to_the_next_conduction_band_eV": 0.42, "hole_mass_mₑ": 2.6, "hole_masses_by_direction_mₑ": {"in the ab plane": 2.1, "along c": 4.8}, "hole_density_of_states_mass_mₑ": 8.3, "effective_density_of_valence_states_at_300_K_per_cm3": 6e+20, "valence_top_at": "near k = (0.55, −0.31, 0.95)", "distance_to_the_next_valence_band_eV": 0.57}, "ground_state": {"method": "r²SCAN+rVV10", "program": "dft", "energy_above_hull_meV_per_atom": 59, "magnetic_order": "none"}, "notes_on_the_results": {"notes": ["HSE06 puts the valence top at Γ, so the holes' masses may differ from these."]}, "run_times": {"this_property": ["r²SCAN+rVV10 single point with band energies, 2 runs (10 atoms, 81 k-points): 7 s (bands at 2 k-points) and 10 s (bands at 56 k-points) on 4 vCPUs (AMD EPYC).", "r²SCAN+rVV10 single point with band energies, 4 runs (10 atoms, 81 k-points): from 9 s to 14 s (both of those: bands at 320 k-points) on 16 vCPUs (AMD EPYC), summing to 43 s.", "BoltzTraP2, band interpolation and Boltzmann transport (10 atoms, 3 bands, 554 irreducible k-points): 8 s on 4 vCPUs (AMD EPYC).", "Together these used 13 vCPU-minutes."]}}